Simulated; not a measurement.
{"formula": "CsNa2PS4", "space_group": "I-42m", "property": "band gap", "method": {"name": "HSE06, without phonons or spin–orbit coupling, but for the values that name the coupling", "program": "dft", "known_error": "In our tests on 150 semiconductors to which it gave 1 to 4 eV, HSE06 missed the measured gap by 0.3 eV on average, and was up to about 1 eV too narrow in ionic ones."}, "notes": ["Coordinates of k are in the reciprocal axes of the conventional cell."], "structure": {"cell": {"a": 7.064, "c": 8.55}, "sites": [["Cs", "2a", 0, 0, 0], ["Na", "4d", 0, 0.5, 0.25], ["P", "2b", 0, 0, 0.5], ["S", "8i", 0.1702, 0.1702, 0.3656]], "relaxed_in": "r²SCAN+rVV10", "starting_structure": "a calculated one from the Alexandria database"}, "values": {"band_gap_eV": 3.79, "gap_type": "direct", "valence_top_at": "zone-boundary point k = (0, 0, 1)", "conduction_bottom_at": "zone-boundary point k = (0, 0, 1)", "least_direct_gap_eV": 3.79, "band_gap_with_spin_orbit_eV": 3.78}, "ground_state": {"method": "r²SCAN+rVV10", "program": "dft", "energy_above_hull_meV_per_atom": 25, "band_gap_eV": 2.99, "magnetic_order": "none"}, "notes_on_the_results": {"notes": ["The gap with spin–orbit coupling is HSE06's, less the 0.01 eV that the coupling takes from the gap in r²SCAN on this structure."]}, "run_times": {"this_property": ["HSE06 single point with band energies (8 atoms, 75 k-points, bands at 5 k-points): 17 s on 16 vCPUs (AMD EPYC).", "r²SCAN single point, 2 runs (8 atoms): 6 s (75 k-points) and 7 s (192 k-points) on 4 vCPUs (AMD EPYC).", "r²SCAN single point with band energies, 3 runs (8 atoms, 75 k-points): from 6 s (bands at 12 k-points) to 12 s (bands at 59 k-points) on 4 vCPUs (AMD EPYC), summing to 25 s.", "r²SCAN+SOC single point with band energies (8 atoms, 75 k-points, with a search for the band edges over many further k-points): 13 s on 16 vCPUs (AMD EPYC).", "Together these used 11 vCPU-minutes.", "Of these, the runs added for a study of the band edges with spin–orbit coupling (methods run: r²SCAN, r²SCAN+SOC) used 6.0 vCPU-minutes.", "A calculation may also rest on runs that weren't added for it."]}}